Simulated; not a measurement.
{"formula": "Na2CaCuF6", "space_group": "P2_1/c", "property": "electric field gradients and quadrupole couplings", "method": {"name": "r²SCAN+U (U = 3 eV on Cu)", "program": "dft", "known_error": "In our tests on 74 crystals, none a known magnet or with a U, 83 quadrupole couplings lay typically 10% from the measured ones, but small ones can be far off, and in four salts with nearly degenerate d orbitals Fe's Mössbauer splittings were mostly 1.6 to 3 times too large."}, "notes": ["The gradients are for atoms at rest. Vzz is the tensor's principal value of largest size. A coupling is the size of eQVzz/h, for the isotope's tabulated quadrupole moment Q (Stone, IAEA, INDC(NDS)-0833, 2021). A site's number counts its element's sites in the structure's order.", "The gradients are those of the magnetic state, whose order, uneven filling of the orbitals or slight distortion can give a site a gradient or an asymmetry that the structure's symmetry forbids. Where it makes a site's atoms differ, the largest is given. An NQR line leaves out the hyperfine field of that order, which would split it.", "The remaining notes are on the crystal's structure and ground state.", "In our tests on five chlorides and bromides, the gap in r²SCAN with a U was up to 1.5 eV too narrow. We have tested no fluoride, whose gap may be several eV too narrow.", "r²SCAN+U can choose the wrong magnetic order, or give one to a crystal that really has none."], "caution": "Some of these results are doubtful; see the notes after them.", "values": {"sites": {"Na": {"Vzz_1e21_V_per_m2": 1.03, "asymmetry": 0.71, "isotope": "23Na", "quadrupole_coupling_size_MHz": 2.58, "highest_NQR_line_MHz": 1.4}, "Ca": {"Vzz_1e21_V_per_m2": -2.19, "asymmetry": 0.85, "isotope": "43Ca", "quadrupole_coupling_size_MHz": 2.16, "highest_NQR_line_MHz": 0.426}, "Cu": {"Vzz_1e21_V_per_m2": -25.5, "asymmetry": 0.03, "Vzz_axis": "at 89° to its shortest bond (to F)", "isotope": "63Cu", "quadrupole_coupling_size_MHz": 136, "highest_NQR_line_MHz": 67.8}, "F1": {"Vzz_1e21_V_per_m2": 2.37, "asymmetry": 0.42}, "F2": {"Vzz_1e21_V_per_m2": 7.3, "asymmetry": 0.06}, "F3": {"Vzz_1e21_V_per_m2": 7.19, "asymmetry": 0.03}}}, "structure": {"cell": {"a": 5.468, "b": 5.647, "c": 9.697, "beta": 120.68}, "sites": [["Na", "4e", 0.2846, 0.0601, 0.7589], ["Ca", "2a", 0, 0, 0], ["Cu", "2d", 0.5, 0, 0.5], ["F", "4e", 0.1127, 0.0686, 0.2508], ["F", "4e", 0.2963, 0.6876, 0.0753], ["F", "4e", 0.3918, 0.2164, 0.0676]], "relaxed_in": "r²SCAN+U (U = 3 eV on Cu)", "starting_structure": "a calculated one from the Alexandria database"}, "ground_state": {"method": "r²SCAN+U", "program": "dft", "energy_above_hull_meV_per_atom": 55, "magnetic_order": "ferromagnetic", "kind_of_order_is_decided_in_this_method": false}, "notes_on_the_results": {"notes": ["Among the atoms of Cu, Vzz lies along 2 different directions.", "By Löwdin's projections, Cu's d orbitals hold 9.15 electrons, and dxy + dx²−y² − (dxz + dyz)/2 − dz² is −0.80, with z along the axis of Vzz. These counts move charge from anions to cations, so they compare only between sites with like neighbours, and to about 0.03 electron. A positive imbalance makes Vzz more positive, but uneven p orbitals, which aren't counted, often outweigh it.", "Where the asymmetry is near 1, Vzz's sign and axis say little.", "The remaining notes are on the crystal's structure and ground state.", "The magnetic order is undecided, since the lowest states are too close to rank with confidence.", "The electrons with a U may settle in several states, and this is the lowest that a search found in this cell."]}, "run_times": {"this_property": ["r²SCAN+U single point with electric field gradients (20 atoms, 168 k-points, spin-polarised): 41 s on 16 vCPUs (Intel Xeon).", "r²SCAN+U single point (20 atoms, 168 k-points, spin-polarised): 58 s on 16 vCPUs (Intel Xeon).", "Together these used 26 vCPU-minutes."]}}